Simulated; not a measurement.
{"series": "Cu through openings in monolayer 1T-SnS₂", "what_changes": "the opening", "about": "These values are gathered from the members' own records, and the series may have further members that aren't given here. A pair of members is compared in the methods that have both. The methods disagree on it if two put it in opposite orders, each by more than any stated margin, and it's otherwise too close to tell if one is within that margin. Signs are counted likewise. A percentage is null where the mean size is within the margin. Agreement between methods doesn't show that they're right.", "quantities": [{"quantity": "the barrier for one neutral atom to pass through, from where it lands on the upper face (0 where it falls into the opening; a low one can hide a deep trap, as it leaves out the energy to get away), in eV", "methods_and_checks": ["Plane-wave PAW DFT in our DFT code, on a neutral, free-standing sheet. r²SCAN+rVV10 (in TaS₂ and NbS₂, rev-vdW-DF2) relaxed the minima and paths, which the learned potential PET-MAD-S 1.6 proposed, and the other functionals are single points at its structures. The barriers are unchecked, as we found no measured one for a metal's passage through a known opening. Against related measurements, mostly on supported sheets or bulk crystals, r²SCAN+rVV10 missed two of our marks. Taking a top under the free atom's energy plus 0.3 eV as passable, it gave 4 of 5 reported outcomes (3 of them inferred with DFT's help), but not the only one that was blocked, Au at bilayer silica. For K on graphene it gave a binding 46% (0.46 eV) stronger, and a height just over 7% lower, than those on graphite, against marks of 25% and 7%. It met our marks on 6 bond lengths in graphene's holes (1.2% off on average; 4 are EXAFS fits of N-doped carbon powders) and on adatoms' sites and magnetism (5 of 6 right, but not Co's site). The search can miss a lower path or minimum. A second one, with other random starts and twice the effort, moved 5 of 58 random cases' barriers by over 0.1 eV: one down by 0.4 eV (53%), and four up by 8 to 14%. Another learned potential led DFT to a barrier over 0.1 eV lower in 2 of 27 (by 4 to 5%), and to such a deeper minimum in 1 of 28 (by 7% of its binding). Cells about twice as large moved 10 barriers by 0.05 eV on average (1.5% of their mean, but 45% of the smallest), and their binding energies by up to 7%, though the cases that depend most on the k-mesh weren't among them. In 4 cases VASP, on the same structures, differed by up to 0.02 eV in the barrier (at most 8%) and up to 0.13 eV in the binding energy (29% of that one)."], "members": [{"member": "no defect", "r²SCAN+rVV10": 2.13, "HSE06+rVV10": 2.1, "rev-vdW-DF2": 2.07, "RPBE": 2.16}, {"member": "one S vacancy in the upper face", "r²SCAN+rVV10": 1.18, "HSE06+rVV10": 1.1, "rev-vdW-DF2": 1.29, "RPBE": 1.41}, {"member": "two S vacancies, one in each face and as close as they can be", "r²SCAN+rVV10": 0.98, "HSE06+rVV10": 0.88, "rev-vdW-DF2": 0.91, "RPBE": 0.86}], "agreement": {"margin": 0.1, "all methods": {"on_each_member's_sign": {"agree": 3, "disagree": 0}, "on_each_pair's_order": {"agree": 3, "disagree": 0}}, "HSE06+rVV10 against r²SCAN+rVV10": {"on_each_member's_sign": {"agree": 3, "disagree": 0}, "on_each_pair's_order": {"agree": 3, "disagree": 0}, "mean_difference": -0.07, "mean_absolute_difference_as_percent_of_the_mean_size": 4.9, "mean_absolute_difference_in_changes_between_members_as_percent_of_their_mean_size": 6.1}, "rev-vdW-DF2 against r²SCAN+rVV10": {"on_each_member's_sign": {"agree": 3, "disagree": 0}, "on_each_pair's_order": {"agree": 3, "disagree": 0}, "mean_difference": -0.00667, "mean_absolute_difference_as_percent_of_the_mean_size": 5.6, "mean_absolute_difference_in_changes_between_members_as_percent_of_their_mean_size": 15.7}, "RPBE against r²SCAN+rVV10": {"on_each_member's_sign": {"agree": 3, "disagree": 0}, "on_each_pair's_order": {"agree": 3, "disagree": 0}, "mean_difference": 0.0467, "mean_absolute_difference_as_percent_of_the_mean_size": 8.9, "mean_absolute_difference_in_changes_between_members_as_percent_of_their_mean_size": 30.4}}}, {"quantity": "the atom's binding energy in the deepest minimum that was found at the opening with the sheet's atoms in their places, from the free atom (positive where it binds), in eV", "methods_and_checks": ["Plane-wave PAW DFT in our DFT code, on a neutral, free-standing sheet. r²SCAN+rVV10 (in TaS₂ and NbS₂, rev-vdW-DF2) relaxed the minima and paths, which the learned potential PET-MAD-S 1.6 proposed, and the other functionals are single points at its structures. The barriers are unchecked, as we found no measured one for a metal's passage through a known opening. Against related measurements, mostly on supported sheets or bulk crystals, r²SCAN+rVV10 missed two of our marks. Taking a top under the free atom's energy plus 0.3 eV as passable, it gave 4 of 5 reported outcomes (3 of them inferred with DFT's help), but not the only one that was blocked, Au at bilayer silica. For K on graphene it gave a binding 46% (0.46 eV) stronger, and a height just over 7% lower, than those on graphite, against marks of 25% and 7%. It met our marks on 6 bond lengths in graphene's holes (1.2% off on average; 4 are EXAFS fits of N-doped carbon powders) and on adatoms' sites and magnetism (5 of 6 right, but not Co's site). The search can miss a lower path or minimum. A second one, with other random starts and twice the effort, moved 5 of 58 random cases' barriers by over 0.1 eV: one down by 0.4 eV (53%), and four up by 8 to 14%. Another learned potential led DFT to a barrier over 0.1 eV lower in 2 of 27 (by 4 to 5%), and to such a deeper minimum in 1 of 28 (by 7% of its binding). Cells about twice as large moved 10 barriers by 0.05 eV on average (1.5% of their mean, but 45% of the smallest), and their binding energies by up to 7%, though the cases that depend most on the k-mesh weren't among them. In 4 cases VASP, on the same structures, differed by up to 0.02 eV in the barrier (at most 8%) and up to 0.13 eV in the binding energy (29% of that one)."], "members": [{"member": "no defect", "r²SCAN+rVV10": 3.16, "HSE06+rVV10": 2.54, "rev-vdW-DF2": 2.86, "RPBE": 2.22}, {"member": "one S vacancy in the upper face", "r²SCAN+rVV10": 4.07, "HSE06+rVV10": 3.4, "rev-vdW-DF2": 3.63, "RPBE": 2.99}, {"member": "two S vacancies, one in each face and as close as they can be", "r²SCAN+rVV10": 3.42, "HSE06+rVV10": 2.87, "rev-vdW-DF2": 3.02, "RPBE": 2.43}], "agreement": {"margin": 0.1, "all methods": {"on_each_member's_sign": {"agree": 3, "disagree": 0}, "on_each_pair's_order": {"agree": 3, "disagree": 0}}, "HSE06+rVV10 against r²SCAN+rVV10": {"on_each_member's_sign": {"agree": 3, "disagree": 0}, "on_each_pair's_order": {"agree": 3, "disagree": 0}, "mean_difference": -0.613, "mean_absolute_difference_as_percent_of_the_mean_size": 17.3, "mean_absolute_difference_in_changes_between_members_as_percent_of_their_mean_size": 13.2}, "rev-vdW-DF2 against r²SCAN+rVV10": {"on_each_member's_sign": {"agree": 3, "disagree": 0}, "on_each_pair's_order": {"agree": 3, "disagree": 0}, "mean_difference": -0.38, "mean_absolute_difference_as_percent_of_the_mean_size": 10.7, "mean_absolute_difference_in_changes_between_members_as_percent_of_their_mean_size": 15.4}, "RPBE against r²SCAN+rVV10": {"on_each_member's_sign": {"agree": 3, "disagree": 0}, "on_each_pair's_order": {"agree": 3, "disagree": 0}, "mean_difference": -1.0, "mean_absolute_difference_as_percent_of_the_mean_size": 28.3, "mean_absolute_difference_in_changes_between_members_as_percent_of_their_mean_size": 15.4}}}]}